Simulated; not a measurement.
{"what": "The passage of one Hf atom through monolayer 1T-TiS₂ with two S vacancies, one in each face and as close as they can be.", "series": ["Metals through monolayer 1T-TiS₂ with two S vacancies, one in each face and as close as they can be (the metal changes)", "Hf through openings in monolayer 1T-TiS₂ (the opening changes)", "Hf through sheets with two chalcogen vacancies, one in each face and as close as they can be (the sheet changes)"], "method": "Plane-wave PAW DFT in our DFT code, with a smooth cutoff about 360 eV, Gaussian smearing of 0.05 eV, a dipole correction and a search for lower electronic states at each minimum and top. Structures, and every value that names no other method, are from r²SCAN+rVV10 on a shifted 2×2 k-mesh, at its own lattice constant. The values of HSE06+rVV10, rev-vdW-DF2, RPBE are single points at those structures, and not their own minima or saddles. HSE06's rVV10 has our DFT code's own fitted damping. RPBE has no dispersion. Each value under energies includes the change that r²SCAN+rVV10 gave on a shifted 4×4 k-mesh. The periodic cell is neutral, with one guest, and the sheet free-standing, with no substrate, metal film or field. Energies are static, with no zero-point or thermal terms, and with collinear spin and no spin–orbit coupling.", "search": "The learned potential PET-MAD-S 1.6 proposed the structures: it dropped the atom on up to ten spots of each face (or of one, where they're alike) and put it at 16 random places in the sheet, all within 3.2 Å of the defect's middle, and relaxed 14 ways through, of which 3 had their minima relaxed in DFT. The minima and tops given here were then relaxed in r²SCAN+rVV10, with every atom free and the cell fixed, the tops by a climbing elastic band. The atom was also dropped into the widest channel in r²SCAN+rVV10 itself. The path is the lowest over all those hops, which may be joined through copies by symmetry. Hops that looked far lower than the highest weren't climbed. No search was made for a path on which one of the sheet's atoms goes on in the guest's place, so a lower route may exist. Bands were split at their relaxed dips, which then count as stops.", "lab_check": "The barriers are unchecked, as we found no measured one for a metal's passage through a known opening. Against related measurements, mostly on supported sheets or bulk crystals, r²SCAN+rVV10 missed two of our marks. Taking a top under the free atom's energy plus 0.3 eV as passable, it gave 4 of 5 reported outcomes (3 of them inferred with DFT's help), but not the only one that was blocked, Au at bilayer silica. For K on graphene it gave a binding 46% (0.46 eV) stronger, and a height just over 7% lower, than those on graphite, against marks of 25% and 7%. It met our marks on 6 bond lengths in graphene's holes (1.2% off on average; 4 are EXAFS fits of N-doped carbon powders) and on adatoms' sites and magnetism (5 of 6 right, but not Co's site).", "known_errors": "The search can miss a lower path or minimum. A second one, with other random starts and twice the effort, moved 5 of 58 random cases' barriers by over 0.1 eV: one down by 0.4 eV (53%), and four up by 8 to 14%. Another learned potential led DFT to a barrier over 0.1 eV lower in 2 of 27 (by 4 to 5%), and to such a deeper minimum in 1 of 28 (by 7% of its binding). Cells about twice as large moved 10 barriers by 0.05 eV on average (1.5% of their mean, but 45% of the smallest), and their binding energies by up to 7%, though the cases that depend most on the k-mesh weren't among them. In 4 cases VASP, on the same structures, differed by up to 0.02 eV in the barrier (at most 8%) and up to 0.13 eV in the binding energy (29% of that one).", "definitions": "A minimum counts if the guest has pulled none of the sheet's atoms from its place and lies within 4.0 Å of the defect's axis, or else only where no other was found. A landing is the lowest such one that an atom dropped from that side relaxed into, which can lie within the sheet, or at which the proposed paths stopped at over 1.9 Å from the middle on that side, if the way from there has the same top. A barrier is the path's top over that landing, so it leaves out the energy to get away again afterwards. The binding energy is the free atom's and the empty sheet's, less that of the deepest minimum that counts, which needn't lie on the path. A height is over the sheet's middle plane, as that lies about the atom. The solid metal is hcp Hf. Where the atom slides on from such a landing, over humps of under 0.1 eV, to a minimum that still lies over 0.2 Å on its side, that is the landing instead.", "empty_sheet": {"cell": "Ti16S30", "unstrained_lattice_constant_A": 3.411, "faces_are_alike": true, "widest_straight_channel_radius_to_the_nuclei_A": 2.22, "cell_moment_muB": {"r²SCAN+rVV10": 4.0, "HSE06+rVV10": 4.0, "rev-vdW-DF2": 3.29, "RPBE": 3.78}, "work_function_of_the_upper_face_eV": 5.61, "about": "This is the lowest form that was found from starts near the plain cut. One whose atoms have hopped to other sites could be lower.", "largest_move_as_the_opening_relaxed_A": 0.51}, "free_atom_moment_muB": {"r²SCAN+rVV10": 2.0, "HSE06+rVV10": 2.0, "rev-vdW-DF2": 2.0, "RPBE": 2.0}, "outcome": "From above the atom can stop at a height of 2.1 Å, but a way that never rises more than 0.1 eV above that leads on to a minimum that is 0.42 eV lower, in r²SCAN+rVV10 on the coarser k-mesh. So that minimum is taken as the landing. In its deepest minimum the guest has taken the site of one Ti, which it has pushed 2.6 Å away. That minimum still counts, as that atom keeps at least half of its bonds.", "energies": {"barrier_from_above_eV": {"r²SCAN+rVV10": 0.79, "HSE06+rVV10": 0.74, "rev-vdW-DF2": 0.8, "RPBE": 0.85}, "binding_energy_eV": {"r²SCAN+rVV10": 7.34, "HSE06+rVV10": 7.47, "rev-vdW-DF2": 7.15, "RPBE": 6.47}, "top_over_the_free_atom_eV": {"r²SCAN+rVV10": -5.9, "HSE06+rVV10": -5.92, "rev-vdW-DF2": -5.75, "RPBE": -5.08}, "top_over_the_deepest_minimum_eV": {"r²SCAN+rVV10": 1.45, "HSE06+rVV10": 1.55, "rev-vdW-DF2": 1.4, "RPBE": 1.39}, "deepest_minimum_over_the_solid_metal_eV": {"r²SCAN+rVV10": -0.66}, "top_over_the_solid_metal_eV": {"r²SCAN+rVV10": 0.79}, "deepest_minimum_over_an_adatom_on_the_perfect_sheet_eV": {"r²SCAN+rVV10": -0.65, "HSE06+rVV10": -1.3, "rev-vdW-DF2": -0.48, "RPBE": -0.47}, "top_over_an_adatom_on_the_perfect_sheet_eV": {"r²SCAN+rVV10": 0.8, "HSE06+rVV10": 0.25, "rev-vdW-DF2": 0.91, "RPBE": 0.92}}, "agreement": {"barrier_from_above": "The 4 functionals span 0.11 eV (14% of r²SCAN+rVV10's value), and agree on the sign.", "binding_energy": "The 4 functionals span 1.00 eV (14% of r²SCAN+rVV10's value), and agree on the sign.", "top_over_the_free_atom": "The 4 functionals span 0.84 eV (14% of r²SCAN+rVV10's value), and agree on the sign."}, "rates": {"about": "log₁₀ of the passages a second of an atom at the upper landing, by Arrhenius's law with an assumed, and not calculated, attempt frequency of 10¹³ per second. It leaves out getting away on the far side, and the atom's leaving by easier ways.", "at_100_C": {"r²SCAN+rVV10": 2.3, "HSE06+rVV10": 3.0, "rev-vdW-DF2": 2.2, "RPBE": 1.5, "spread_in_decades": 1.5}, "at_400_C": {"r²SCAN+rVV10": 7.1, "HSE06+rVV10": 7.5, "rev-vdW-DF2": 7.0, "RPBE": 6.6, "spread_in_decades": 0.8}}, "landing_from_above": {"height_A": 1.46, "nearest_neighbours_A": {"S": [2.41, 2.44, 2.56, 2.72, 2.73], "Ti": [2.88, 2.9, 3.24]}, "guest_hirshfeld_moment_muB": 0.05, "guest_bader_charge_e": 1.85, "sheet_bonds_opened": ["S–Ti from 2.35 to 3.83 Å", "S–Ti from 2.51 to 4.32 Å"], "sheet_bonds_made": ["S–Ti from 4.42 to 2.45 Å"], "largest_move_of_a_sheet_atom_A": 1.91, "cell_moment_muB": {"r²SCAN+rVV10": 4.0, "HSE06+rVV10": 4.0, "rev-vdW-DF2": 0.28, "RPBE": 3.21}, "work_function_of_the_upper_face_eV": 5.31}, "deepest_minimum": {"height_A": -0.25, "nearest_neighbours_A": {"S": [2.38, 2.44, 2.49, 2.53, 2.57], "Ti": [3.09, 3.26, 3.26, 3.49, 3.5]}, "guest_hirshfeld_moment_muB": 0.03, "guest_bader_charge_e": 2.02, "sheet_bonds_opened": ["S–Ti from 2.23 to 3.85 Å", "S–Ti from 2.30 to 5.27 Å", "S–Ti from 2.51 to 3.98 Å"], "sheet_bonds_made": ["S–Ti from 3.79 to 2.25 Å"], "largest_move_of_a_sheet_atom_A": 2.63, "cell_moment_muB": {"r²SCAN+rVV10": 2.0, "HSE06+rVV10": 2.0, "rev-vdW-DF2": 1.9, "RPBE": 1.94}, "work_function_of_the_upper_face_eV": 4.74}, "top_of_the_path": {"height_A": -1.78, "nearest_neighbours_A": {"S": [2.32, 2.4, 2.47], "Ti": [2.7]}, "guest_hirshfeld_moment_muB": 0.17, "guest_bader_charge_e": 1.66, "sheet_bonds_opened": ["S–Ti from 2.30 to 3.15 Å", "S–Ti from 2.51 to 4.24 Å"], "sheet_bonds_made": ["S–Ti from 4.42 to 2.45 Å"], "largest_move_of_a_sheet_atom_A": 1.93, "cell_moment_muB": {"r²SCAN+rVV10": 3.99, "HSE06+rVV10": 2.0, "rev-vdW-DF2": 2.92, "RPBE": 3.23}, "about_the_moments": "On so coarse a k-mesh a hybrid can give a sheet with little or no gap a false moment.", "work_function_of_the_upper_face_eV": 4.95, "energy_of_bending_the_sheet_alone_eV": 1.36}, "lower_minimum_with_an_atom_of_the_sheet_out_of_its_place": {"under_the_deepest_that_counts_eV": 0.42, "height_A": 0.09, "from_the_axis_A": 2.67, "nearest_neighbours_A": {"S": [2.42, 2.43, 2.44, 2.49, 2.7, 2.75], "Ti": [2.9, 3.24, 3.33, 3.54]}, "sheet_bonds_opened": ["S–Ti from 2.35 to 4.76 Å", "S–Ti from 2.42 to 4.22 Å", "S–Ti from 2.48 to 4.09 Å", "S–Ti from 2.51 to 5.17 Å", "S–Ti from 2.43 to 3.98 Å"], "sheet_bonds_made": ["S–Ti from 4.20 to 2.40 Å", "S–Ti from 4.40 to 2.42 Å", "S–Ti from 3.98 to 2.25 Å"]}, "path": {"about": "From above to below, in r²SCAN+rVV10, without the finer mesh. Energies count from the landing from above, and the images' include the smearing's entropy.", "steps": [{"minimum_eV": 0.0, "height_A": 1.46, "nearest_neighbours_A": {"S": [2.41, 2.44, 2.56, 2.72, 2.73], "Ti": [2.88, 2.9, 3.24]}}, {"hop": "a copy of another by symmetry", "top_eV": 0.2, "images_height_A": [1.46, 1.47, 1.47, 1.48, 1.5], "images_eV": [0.0, 0.07, 0.2, -0.07, -0.18], "images_cell_moment_muB": [4.0, 4.0, 4.0, 4.0, 4.0]}, {"minimum_eV": -0.18, "height_A": 1.5, "nearest_neighbours_A": {"S": [2.41, 2.45, 2.47, 2.53, 2.78], "Ti": [2.9, 2.93, 3.14]}}, {"hop": "a copy of another by symmetry", "top_eV": 0.71, "images_height_A": [1.5, 1.4, 1.35, 1.34, 1.36, 1.21, 0.85, 0.55, 1.19], "images_eV": [-0.18, -0.03, 0.04, 0.34, 0.59, 0.71, 0.51, 0.04, -0.12], "images_cell_moment_muB": [4.0, 4.0, 4.0, 4.0, 4.0, 4.0, 3.8, 4.0, 4.0]}, {"minimum_eV": -0.12, "height_A": 1.19, "nearest_neighbours_A": {"S": [2.4, 2.42, 2.49, 2.54, 2.61], "Ti": [3.1, 3.21, 3.24]}}, {"hop": "a copy of another by symmetry", "top_eV": 0.36, "images_height_A": [1.19, 0.54, 0.21, -0.23, -0.36, -0.47], "images_eV": [-0.12, 0.08, 0.27, 0.36, 0.18, -0.01], "images_cell_moment_muB": [4.0, 4.0, 4.0, 0.0, 0.0, 0.0]}, {"minimum_eV": -0.02, "height_A": -0.47, "nearest_neighbours_A": {"S": [2.39, 2.44, 2.51, 2.52, 2.6], "Ti": [2.88, 3.18, 3.25, 3.51]}}, {"hop": "a copy of another by symmetry", "top_eV": 0.61, "images_height_A": [-0.47, -1.19, -1.46, -1.53, -1.52, -1.72], "images_eV": [-0.01, 0.63, 0.32, 0.1, -0.04, -0.12], "images_cell_moment_muB": [0.0, 0.0, 2.0, 4.0, 4.0, 4.0]}, {"minimum_eV": -0.13, "height_A": -1.72, "nearest_neighbours_A": {"S": [2.34, 2.36, 2.42, 2.47], "Ti": [2.94, 3.34, 3.36]}}, {"hop": "a copy of another by symmetry", "top_eV": 0.78, "images_height_A": [-1.72, -1.52, -1.5, -1.53, -1.55, -1.78, -1.81, -1.76, -1.72], "images_eV": [-0.12, 0.01, 0.12, 0.49, 0.65, 0.79, 0.46, 0.47, 0.09], "images_cell_moment_muB": [4.0, 4.0, 4.0, 2.0, 2.0, 4.0, 3.0, 3.0, 4.0]}, {"minimum_eV": 0.08, "height_A": -1.72, "nearest_neighbours_A": {"S": [2.51, 2.56, 2.6, 2.63, 2.69], "Ti": [2.72, 2.82, 3.3]}}, {"hop": "a copy of another by symmetry", "top_eV": 0.51, "images_height_A": [-1.72, -1.7, -1.67, -1.85, -2.1], "images_eV": [0.09, 0.23, 0.41, 0.51, 0.42], "images_cell_moment_muB": [4.0, 4.0, 4.0, 4.0, 3.1]}, {"minimum_eV": 0.42, "height_A": -2.1, "nearest_neighbours_A": {"S": [2.41, 2.43, 2.53], "Ti": [2.83, 2.83, 3.49]}}, {"hop": "climbed", "top_eV": 0.51, "images_height_A": [-2.1, -1.85, -1.65, -1.54, -1.46], "images_eV": [0.42, 0.51, 0.44, 0.2, 0.0], "images_cell_moment_muB": [3.1, 4.0, 4.0, 4.0, 4.0]}, {"minimum_eV": 0.0, "height_A": -1.46, "nearest_neighbours_A": {"S": [2.41, 2.44, 2.56, 2.72, 2.73], "Ti": [2.88, 2.9, 3.24]}}], "crosses_this_far_from_the_axis_A": 1.8, "higher_paths_tops_eV": [0.88, 1.11]}, "structures": {"about": "Cartesian positions in Å, from r²SCAN+rVV10, of the guest and of 24 of the sheet's atoms about its way.", "cell": [[13.645, 0.0, 0.0], [-6.822, 11.817, 0.0], [0.0, 0.0, 17.0]], "empty": ["Ti -1.10 1.92 0.00", "Ti -2.64 4.57 0.00", "S -0.89 3.58 1.48", "S -2.65 2.56 -1.48", "Ti 1.10 -1.92 0.00", "S 2.65 -2.56 1.48", "S 0.89 -3.58 -1.48", "Ti 2.85 1.65 -0.14", "S 4.23 0.52 1.38", "S 2.38 -0.47 -1.25", "Ti 0.89 4.48 -0.01", "S 2.57 3.41 1.38", "S 0.79 2.30 -1.25", "S -0.85 5.42 -1.43", "Ti 4.32 -1.47 -0.01", "S -4.38 -2.52 1.50", "Ti -4.32 1.47 0.01", "S -2.38 0.47 1.25", "S -4.23 -0.52 -1.38", "S -4.27 3.44 1.43", "Ti -0.89 -4.48 0.01", "Ti -2.85 -1.65 0.14", "S -0.79 -2.30 1.25", "S -2.57 -3.41 -1.38"], "landing_from_above": ["Hf 1.44 1.59 1.24", "Ti -1.29 1.56 0.23", "Ti -2.62 4.45 0.13", "S -0.69 3.24 1.69", "S -2.69 2.43 -1.30", "Ti 1.34 -1.77 -0.49", "S 2.59 -2.51 1.21", "S 0.84 -3.67 -1.54", "Ti 2.95 1.13 -1.17", "S 3.74 0.52 0.95", "S 2.70 -0.93 -2.15", "Ti 0.92 4.62 0.19", "S 2.62 3.64 1.70", "S 0.85 2.20 -1.05", "S -0.83 5.27 -1.26", "Ti 4.38 -1.71 -0.28", "S -4.43 -2.45 1.66", "Ti -4.47 1.54 0.20", "S -2.84 0.59 1.72", "S -4.27 -0.48 -1.22", "S -4.32 3.50 1.59", "Ti -0.82 -4.73 -0.07", "Ti -2.95 -1.36 0.37", "S -0.18 -0.55 0.80", "S -2.37 -3.17 -1.00"], "deepest_minimum": ["Hf -0.77 1.78 -0.30", "Ti -2.44 2.46 2.20", "Ti -2.56 4.50 -0.07", "S -0.63 3.57 1.34", "S -2.59 2.53 -1.64", "Ti 0.92 -2.07 0.42", "S 2.76 -2.57 1.58", "S 0.93 -3.46 -1.32", "Ti 2.73 1.80 -0.37", "S 4.10 0.51 1.08", "S 1.02 0.00 -0.51", "Ti 0.93 4.55 -0.25", "S 2.61 3.44 1.17", "S 0.99 2.72 -1.79", "S -0.87 5.51 -1.57", "Ti 4.60 -1.63 0.15", "S -4.32 -2.59 1.47", "Ti -4.24 1.45 -0.11", "S -2.27 0.38 1.25", "S -4.11 -0.56 -1.41", "S -4.29 3.45 1.39", "Ti -0.84 -4.63 0.01", "Ti -2.76 -1.76 0.13", "S -0.94 -2.60 1.57", "S -2.46 -3.42 -1.41"], "top_of_the_path": ["Hf -0.87 0.74 -1.68", "Ti -1.38 1.62 0.81", "Ti -2.54 4.53 0.18", "S -0.79 3.64 1.69", "S -2.57 2.34 -1.12", "Ti 1.31 -1.82 -0.45", "S 2.56 -2.49 1.25", "S 0.86 -3.66 -1.62", "Ti 2.86 1.54 -0.36", "S 4.14 0.43 1.22", "S 2.60 -0.49 -1.74", "Ti 0.92 4.60 0.12", "S 2.54 3.25 1.25", "S 0.77 2.36 -1.37", "S -0.84 5.32 -1.33", "Ti 4.41 -1.52 -0.19", "S -4.46 -2.54 1.63", "Ti -4.52 1.45 0.29", "S -2.97 0.44 1.97", "S -4.19 -0.47 -1.25", "S -4.30 3.49 1.55", "Ti -0.84 -4.82 -0.18", "Ti -2.95 -1.41 0.39", "S -0.51 -0.63 0.34", "S -2.39 -3.21 -1.05"]}, "run_times": ["relaxation with r²SCAN+rVV10 in our DFT code (3 atoms): 6 s on 8 vCPUs (AMD EPYC).", "starting structures, relaxed by the learned potential PET-MAD-S 1.6 (46 atoms): 52 s on 4 vCPUs (AMD EPYC).", "r²SCAN+rVV10 relaxations in our DFT code, with searches for lower electronic states, 43 runs (46 to 47 atoms): 158 to 4,703 s each on 16 vCPUs (AMD EPYC, Intel Xeon).", "a search for resting places and paths, by the learned potential PET-MAD-S 1.6 (47 atoms): 2,457 s on 8 vCPUs (AMD EPYC).", "r²SCAN+rVV10 climbing elastic band in our DFT code, with a search for lower electronic states at its top, 20 runs (47 atoms): 1,020 to 4,941 s each on 16 vCPUs (AMD EPYC, Intel Xeon).", "single points in our DFT code, with searches for lower electronic states, by r²SCAN+rVV10, rev-vdW-DF2, RPBE, 5 runs (1 to 47 atoms): 107 to 1,502 s each on 16 vCPUs (AMD EPYC, Intel Xeon).", "HSE06+rVV10 single point in our DFT code, started from r²SCAN+rVV10's, with searches for lower electronic states, 4 runs (1 to 47 atoms): 18 to 105 s each on one H100.", "single points in our DFT code, with searches for lower electronic states, by r²SCAN+rVV10 (46 atoms): 206 s on 16 vCPUs (AMD EPYC).", "HSE06+rVV10 single point in our DFT code, started from r²SCAN+rVV10's, with searches for lower electronic states (46 atoms): 56 s on one H200.", "r²SCAN+rVV10 relaxation of the solid metal in our DFT code (2 atoms): 23 s on 8 vCPUs (AMD EPYC)."]}